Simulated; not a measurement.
{"formula": "BaCo3(CO3)4", "space_group": "R3", "property": "magnetic ground state among collinear orders", "method": {"name": "r²SCAN+U (U = 2.3 eV on Co)", "program": "dft", "known_error": "On oxides and halides with a U in our tests, it told rightly whether a magnet has a net moment or is an antiferromagnet in 158 of 184, missed measured ordered moments by 0.3 μB on average, and gave an order to 10 of 11 that really have none. Its competing phases and elements may have used any of our builds. Put on one zero, their energies agreed within 0.13 meV per atom in nine of ten, but about one magnetic run in fifty ended in another state."}, "notes": ["The moments are spins alone, and a site's is that within a sphere whose radius is about 0.4 of its atom's shortest bond.", "A label such as O2 counts that element's sites, in the structure's order.", "In our tests on oxides, the gap in r²SCAN with a U missed measured ones by 0.5 eV on average, and was about as often too wide as too narrow.", "With a U, an order of the d orbitals can distort a crystal far more than it really does."], "caution": "Some of these results are doubtful; see the notes after them.", "structure": {"cell": {"a": 9.68, "c": 8.149}, "sites": [["Ba", "3a", 0, 0, 0], ["Co", "9b", 0.0035, 0.5499, 0.0157], ["C", "3a", 0, 0, 0.5201], ["C", "9b", 0.1193, 0.3385, 0.8503], ["O", "9b", 0.0005, 0.8667, 0.5204], ["O", "9b", 0.0043, 0.5874, 0.5195], ["O", "9b", 0.0094, 0.2044, 0.2144], ["O", "9b", 0.1206, 0.4421, 0.4848]], "relaxed_in": "r²SCAN+U (U = 2.3 eV on Co)", "starting_structure": "a calculated one from the Alexandria database"}, "values": {"magnetic_order": "antiferromagnetic", "kind_of_order_is_decided_in_this_method": true, "net_moment_μB_per_formula_unit": 0.0, "site_moments_μB": {"Co": [2.63, -2.63], "O2": [0.03, -0.03], "O1": [0.03, -0.03]}, "list_of_orders": [{"order": "the ground state's order (spins opposed in none of the Co–Co pairs at 3.37 Å and 2/3 at 4.51 Å)", "energy_meV_per_magnetic_atom": -1.3}, {"order": "spins opposed in 1/3 of the Co–Co pairs at 3.37 Å and all at 4.51 Å", "energy_meV_per_magnetic_atom": -1.1}, {"order": "spins opposed in 1/3 of the Co–Co pairs at 3.37 Å and 1/3 at 4.51 Å", "energy_meV_per_magnetic_atom": -1.0}, {"order": "spins opposed in 2/3 of the Co–Co pairs at 3.37 Å and none at 4.51 Å", "energy_meV_per_magnetic_atom": -1.0}, {"order": "spins opposed in all of the Co–Co pairs at 3.37 Å and 1/3 at 4.51 Å", "energy_meV_per_magnetic_atom": -0.8}, {"order": "parallel spins", "energy_meV_per_magnetic_atom": 0}]}, "ground_state": {"method": "r²SCAN+U", "program": "dft", "energy_above_hull_meV_per_atom": 58}, "notes_on_the_results": {"notes": ["By their coarse meshes of k-points, the list's energies can be several meV off.", "The crystal's relaxation began in space group R32 with 20 atoms in the primitive cell, and didn't keep that symmetry.", "Spins are parallel out to 3.37 Å, and opposed in 2/3 of the Co–Co pairs at 4.51 Å and in 2/3 at 4.86 Å. The spins form (1 −2 0) layers 1.7 to 3.1 Å apart, two up and two down.", "This is the lowest state found from ten collinear starts. The list's distances and energies, per Co, are from rougher runs with fewer k-points, on the structure relaxed from parallel spins. With the full k-points, and relaxed only where that promised a gain, this state lies 1.3 meV per Co below parallel spins. Relaxing this order promised next to no gain, so its structure is the one to which the parallel start relaxed. The list leaves out further states, from −0.8 up.", "The electrons with a U may settle in several states, and this is the lowest that a search found in this cell. The orbitals with a U have less symmetry than the starting structure, and the atoms were free to follow."]}}